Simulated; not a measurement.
{"formula": "WMoSe4", "space_group": "Cmm2", "property": "doping limits", "method": {"name": "r²SCAN+rVV10 supercells of the charged native defects, at one k-point, corrected for their size, and set against HSE06's band edges", "program": "VASP 6.6.1, with our DFT code for the band edges and the permittivity, and pydefect 0.10.1 for the correction", "known_error": "Where two crystals' limits differed by 0.75 eV or more, the one with the lower value had reached the higher measured carrier density in 26 of 26 p-type pairs, mostly against three oxides, and 36 of 47 n-type ones, and in wide gaps the limits can be too hopeful by 0.7 eV or more."}, "notes": ["The limits are from vacancies of W, Mo and Se; interstitial W, Mo and Se; the antisites Se on W, Se on Mo, W on Se and Mo on Se. Net charges are in brackets, with any spin. With its electrons paired, each is taken at its usual charges, or, if it has none, at growing charges of both signs, up to one that is too great for it, and beyond 4 only as far as its ions' full charges lead. Unpaired electrons are tried where one of those states has a level for them. A listed state needn't be the defect's stable one anywhere in the gap, and at a high charge may include carriers that the host traps beside it. The supercell has 48 atoms, and its images lie 10.1 Å apart. There, at one mean-value k-point, away from Γ, VASP relaxed 121 defect structures with PBEsol, and then, with r²SCAN+rVV10, each defect's best at each charge that it held. A relaxation stops, often at its first step in the second functional, once it is predicted to gain under 4 meV more in the first or 8 meV in the second, and that gain is counted. One that runs out of steps may have up to 50 meV left. The size correction (after Kumagai and Oba) uses a static permittivity of 6.2 to 15.4 by axis.", "A limit is the Fermi level at which the first of these native defects costs nothing, and says nothing of whether a dopant dissolves or is shallow."], "caution": "Some of these results are doubtful; see the notes after them.", "structure": {"cell": {"a": 3.311, "b": 13.329, "c": 5.713}, "sites": [["W", "2a", 0, 0, 0], ["Mo", "2b", 0, 0.5, 0.4978], ["Se", "4e", 0, 0.1247, 0.3323], ["Se", "4e", 0, 0.3756, 0.8327]], "relaxed_in": "r²SCAN+rVV10", "starting_structure": "a calculated one from the Open Quantum Materials Database"}, "values": {"host_band_gap_eV": 1.5, "p_type_limit_above_valence_band_eV": -1.44, "n_type_limit_below_conduction_band_eV": -0.8, "growth_for_these_limits": "the best for each doping", "are_only_lower_bounds": true}, "ground_state": {"method": "r²SCAN+rVV10", "program": "our DFT code", "energy_above_hull_meV_per_atom": 6, "magnetic_order": "none"}, "notes_on_the_results": {"notes": ["Aligned by the mean electrostatic potential, HSE06's valence-band top lies 0.20 eV below r²SCAN+rVV10's, and its conduction-band bottom 0.21 eV above r²SCAN+rVV10's, whose gap is 1.08 eV with the supercell's settings. These values leave out spin–orbit coupling, which narrows the ground state's gap by 0.04 eV. The chemical potentials are bounded by the crystal's competing phases, calculated in our DFT code with r²SCAN+rVV10 at 0 K. Any lower form of its own formula is ignored. These energies put the crystal 6 meV per atom above its competing phases of other formulas, which is within the functional's error, so it is taken as level with them, which narrows the chemical potentials' range or fixes them.", "p-type limit: −1.44 eV, counted from the valence-band top into the gap, and so inside the band. Only with the Fermi level there would interstitial Mo (4+, spin 1) and Se on W (4+) cost nothing. This is with chemical potentials, counted from the elements at 0 K, of −1.30 eV for W, −1.71 eV for Mo and −0.27 eV for Se, in equilibrium with solid W₂MoSe₆ from our own calculations and solid MoSe₂ from the Materials Project. The limit depends on how stable solid W₂MoSe₆ really is, for which only a predicted structure was used.", "In that growth, with the Fermi level at the valence-band top, the formation energies, in the order in which the donors would pin it, are 5.76 eV for interstitial Mo (4+, spin 1), 5.76 eV for Se on W (4+), 4.71 eV for Se on Mo (3+, spin 1/2), 4.79 eV for Se on W (3+, spin 1/2), 4.80 eV for interstitial Mo (3+, spin 3/2), 6.42 eV for interstitial W (4+, spin 1), 3.83 eV for Se on W (2+, spin 1), 5.77 eV for interstitial W (3+, spin 3/2), 3.87 eV for Se on Mo (2+), 4.75 eV for interstitial Mo (2+, spin 1), 5.95 eV for Mo on Se (2+), 6.07 eV for W on Se (2+), 3.46 eV for Se on W (+, spin 1/2), 3.48 eV for Se on Mo (+, spin 1/2), 5.16 eV for interstitial Mo (+, spin 1/2), 5.85 eV for Mo on Se (+, spin 1/2) and 6.28 eV for W on Se (+, spin 1/2). Where a defect costs more at a greater charge, by these energies it never takes that charge with the Fermi level in the gap. Interstitial Mo (4+, spin 1) has 6 Se at 2.42 to 2.90 Å.", "n-type limit: −0.80 eV, counted from the conduction-band bottom into the gap, and so inside the band. Only with the Fermi level there would the Se vacancy (3−, spin 1/2) and the Mo vacancy (5−, spin 1/2) cost nothing. This is with chemical potentials, counted from the elements at 0 K, of −0.43 eV for W, −0.84 eV for Mo and −0.71 eV for Se, in equilibrium with solid W₂MoSe₆ from our own calculations and solid MoSe₂ from the Materials Project.", "In that growth, with the Fermi level at the conduction-band bottom, the formation energies, in the order in which the acceptors would pin it, are 2.39 eV for the Se vacancy (3−, spin 1/2), 3.99 eV for the Mo vacancy (5−, spin 1/2), 1.67 eV for the Se vacancy (2−, spin 1), 3.34 eV for the W vacancy (4−, spin 1), 3.35 eV for the Mo vacancy (4−), 4.22 eV for the W vacancy (5−, spin 1/2), 3.09 eV for the Mo vacancy (3−, spin 1/2), 3.10 eV for the W vacancy (3−, spin 1/2), 5.16 eV for Se on W (4−), 5.40 eV for Se on Mo (4−), 4.10 eV for Se on W (3−, spin 1/2), 4.22 eV for Se on Mo (3−, spin 1/2), 6.23 eV for Mo on Se (4−), 1.62 eV for the Se vacancy (−, spin 1/2), 6.60 eV for W on Se (4−), 5.31 eV for interstitial Se (3−, spin 1/2), 5.53 eV for Mo on Se (3−, spin 1/2), 3.75 eV for Se on Mo (2−), 5.64 eV for W on Se (3−, spin 1/2), 3.88 eV for Se on W (2−), 4.73 eV for Mo on Se (2−, spin 1), 4.85 eV for interstitial Se (2−, spin 1), 5.12 eV for W on Se (2−, spin 1), 3.99 eV for Se on Mo (−, spin 1/2), 4.08 eV for Se on W (−, spin 1/2), 4.61 eV for Mo on Se (−, spin 1/2), 4.92 eV for interstitial Se (−, spin 1/2) and 5.02 eV for W on Se (−, spin 1/2). Where a defect costs more at a greater charge, by these energies it never takes that charge with the Fermi level in the gap. Around the Se vacancy (3−, spin 1/2), its nearest W (at first 2.52 Å away) moves about 0.05 Å inwards, and its 2 nearest Mo (at first 2.53 Å away) move about 0.1 Å outwards.", "The Se vacancy (2+), the Se vacancy (+), Se on Mo (4+), W on Se (4+), W on Se (3+), Mo on Se (4+) and Mo on Se (3+) are left out, since each doesn't hold that charge here, and takes electrons from the valence band or from distant atoms. Se on W (6−), Se on W (5−), Se on Mo (6−) and Se on Mo (5−) are left out, since each doesn't hold that charge here, and gives electrons to the conduction band or to distant atoms. Whether a defect holds a charge was tested only in PBEsol or r²SCAN, so a state that is left out might be held with the Fermi level between r²SCAN's band edge and HSE06's. Both limits lie beyond r²SCAN's own band edges, so such a state could pin the Fermi level sooner. W on Mo and Mo on W weren't calculated, being neutral at the ions' usual charges. But such an added ion may take another charge, so a limit may be too hopeful. A hole or an electron in a wide orbital that is made of a band's own states is taken to move with that band's edge from r²SCAN to HSE06. The formation energies above include that change, which is 0.20 eV for interstitial Mo (4+, spin 1), 0.20 eV for Se on W (2+, spin 1), 0.41 eV for Se on W (4+), 0.20 eV for Se on W (+, spin 1/2), 0.20 eV for Se on W (3+, spin 1/2), 0.41 eV for Se on Mo (2+), 0.20 eV for Se on Mo (+, spin 1/2), 0.61 eV for Se on Mo (3+, spin 1/2), 0.21 eV for the Se vacancy (3−, spin 1/2), 0.21 eV for the W vacancy (5−, spin 1/2), 0.21 eV for interstitial Se (2−, spin 1), 0.21 eV for interstitial Se (−, spin 1/2), 0.43 eV for interstitial Se (3−, spin 1/2), 0.43 eV for Se on W (4−), 0.43 eV for Se on Mo (4−), 0.21 eV for W on Se (2−, spin 1), 0.85 eV for W on Se (4−), 0.43 eV for W on Se (3−, spin 1/2), 0.21 eV for Mo on Se (2−, spin 1), 0.85 eV for Mo on Se (4−) and 0.64 eV for Mo on Se (3−, spin 1/2). Far inside a band, a charge state that wasn't calculated can form first. So may one that the defect doesn't hold at the band's edge. Such a limit can therefore be too hopeful, by up to about 1 eV.", "A separate study of Mo on W found a state at a charge of −2 that isn't counted here. In the same growth it would put the n-type limit at −0.38 eV, so the one that is given may be too hopeful.", "The remaining notes are on the crystal's structure and ground state.", "Another structure of this formula, one from the Materials Project in space group P-6m2, lies 5 meV per atom below the crystal.", "At its size, the gap in r²SCAN+rVV10 is typically 20 to 40% too narrow, by our tests, and can be under half the real one."]}, "run_times": {"this_property": ["Our DFT code, r²SCAN single point, 2 runs (6 atoms): 8 s (80 k-points) and 12 s (360 k-points) on 4 vCPUs (AMD EPYC).", "Our DFT code, r²SCAN single point with band energies, 4 runs (6 atoms): from 9 s (80 k-points, bands at 10 k-points) to 15 s (80 k-points, bands at 100 k-points) on 4 vCPUs (AMD EPYC), summing to 47 s.", "Our DFT code, HSE06 single point with band energies (6 atoms, 144 k-points, bands at 4 k-points): 81 s on 16 vCPUs (AMD EPYC).", "Our DFT code, r²SCAN DFPT Γ-point phonons, permittivity and Born charges with their ground state (6 atoms, 144 k-points, further k-points of its own for the field's response): 37 s on 16 vCPUs (AMD EPYC).", "pydefect, finite-size charge corrections, 186 runs: 2 to 3 s each on 4 vCPUs, summing to 7.0 min.", "Its runs, timed or not, include those on the perfect crystal, and any on an element, but not those behind its hull of competing phases."]}}